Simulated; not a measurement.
{"molecule": "Cu(thd)2", "what": "The cross section and rate for the ionisation of bis(2,2,6,6-tetramethyl-3,5-heptanedionato)copper by electrons, with its polarisability, in the gas", "formula": "C22H38CuO4", "ligands": {"thd": "2,2,6,6-tetramethyl-3,5-heptanedionato"}, "about": "Each species is calculated as one molecule in vacuum, in its lowest form found. Molecules are chosen to fill series, and some have never been made.", "series": ["The ions of CuX2, in the gas"], "method": {"structure": "The lowest form found of the neutral, a doublet, from starts that the learned potential OrbMol-v2 proposed. It was relaxed in ωB97X-D3(BJ), in PySCF.", "cross_section": "The binary-encounter-Bethe (BEB) model of Kim and Rudd (Phys. Rev. A 50, 3954), a formula with no fitted constant, on the binding and kinetic energies of Hartree–Fock orbitals from PySCF 2.15.1. Those are in def2-TZVP. The level with the largest share (67%) of the orbital that ωB97X-D3(BJ)'s ion lacks is moved to ωB97M-V's vertical ionisation energy, as is any that lies above that, and the others keep Hartree–Fock's energies, which are often too deep. The rates depend strongly on those levels, so they're rougher than the peak. It's the total over all the ions that a collision gives, but leaves out excitation followed by autoionisation. Orbitals of like energies are listed together. Atoms beyond Ne have that basis uncontracted, and SBKJC core potentials, after Huo and Kim (Chem. Phys. Lett. 319, 576). Ionisation from those cores is left out.", "dipole_and_polarisability": "ωB97M-V without its VV10 term, in PySCF, with all electrons in x2c-TZVPPall and diffuse functions. The polarisability is the electronic part alone, from the dipole in small static fields."}, "checks_against_measurements": ["On 1 measured peak cross section of a transition metal's compound, BEB on Hartree–Fock's levels is off by 0.30 Å² (2.0%), but that is too few to judge. BEB on G₀W₀'s levels is off by 9.7%.", "The rates, and the cross sections away from the peak, aren't checked.", "On 16 measured polarisabilities (of hydrides, halides, three metallocenes and OsO4), ωB97M-V is off by a mean of 0.31 Å³ (3.6%), which passes the limit of 6% that was set beforehand, as do its trends. It had no case like this one, so this counts as unchecked."], "vertical_ionisation_energy_eV": {"ωB97M-V": 8.05, "PBE0-D3(BJ)": 7.61, "r²SCAN-D4": 7.3, "B2GP-PLYP-D3(BJ)": 8.11}, "Hartree–Fock_orbitals_[binding_eV,kinetic_eV,electrons]": [[8.8, 41.4, 2, "moved to the ionisation energy"], [9.1, 36.5, 2], [10.3, 74.4, 1], [10.9, 55.4, 3], [12.2, 51.1, 4], [12.5, 40.3, 5], [12.6, 37.0, 11], [13.6, 48.2, 3], [13.7, 40.5, 5], [13.9, 29.6, 4], [13.9, 32.5, 5], [13.9, 40.6, 4], [13.9, 45.3, 1], [14.2, 32.2, 2], [14.6, 31.1, 6], [14.7, 39.7, 2], [15.1, 32.5, 2], [15.1, 39.9, 2], [15.3, 50.1, 1], [15.5, 34.9, 4], [15.5, 40.4, 2], [15.5, 76.4, 1], [15.7, 46.0, 1], [15.9, 28.4, 3], [16.2, 69.6, 1], [16.3, 28.5, 9], [16.3, 34.6, 1], [16.4, 38.4, 1], [16.5, 80.8, 1], [16.7, 151.8, 1], [17.2, 37.5, 2], [17.3, 32.3, 2], [17.8, 49.9, 1], [17.8, 188.8, 1], [17.8, 235.4, 2], [18.1, 109.4, 1], [18.2, 91.1, 1], [18.3, 32.6, 2], [18.5, 50.2, 3], [18.7, 53.3, 1], [19.0, 149.5, 1], [19.0, 257.8, 2], [19.5, 189.1, 1], [19.7, 42.5, 4], [20.2, 97.3, 1], [20.5, 126.1, 1], [21.9, 38.4, 2], [22.0, 187.1, 1], [22.2, 44.3, 2], [23.8, 45.2, 3], [24.1, 82.9, 1], [25.3, 35.0, 16], [27.7, 42.8, 4], [30.0, 37.6, 8], [37.2, 70.1, 7], [37.6, 67.8, 1], [93.9, 138.0, 2], [96.4, 138.1, 2], [99.2, 139.7, 2], [143.8, 72.4, 1], [147.0, 72.9, 1], [305.8, 435.9, 44], [558.7, 794.4, 8]], "BEB_cross_section_Å²": {"10 eV": 0.518, "12 eV": 1.38, "15 eV": 5.2, "20 eV": 17.1, "30 eV": 36.2, "50 eV": 53.8, "70 eV": 58.7, "100 eV": 58.4, "200 eV": 47.9, "500 eV": 29.0, "1000 eV": 17.8}, "its_peak": {"eV": 82, "Å²": 59.2}, "BEB_rate_coefficient_for_Maxwellian_electrons_m³_per_s": {"kT = 2 eV": {"value": 1e-15, "with_the_methods'_highest_and_lowest_ionisation_energies": [1e-15, 1.3e-15]}, "kT = 3 eV": {"value": 8.6e-15, "with_the_methods'_highest_and_lowest_ionisation_energies": [8.5e-15, 9.5e-15]}, "kT = 5 eV": {"value": 6.2e-14, "with_the_methods'_highest_and_lowest_ionisation_energies": [6.1e-14, 6.4e-14]}, "kT = 10 eV": {"value": 3.6e-13, "with_the_methods'_highest_and_lowest_ionisation_energies": [3.6e-13, 3.6e-13]}}, "in_ωB97M-V": {"dipole_moment_D": 0.0, "mean_polarisability_Å³": 47.3}, "atoms_in_ωB97X-D3(BJ)_Å": "Cu 0.000 0.000 0.000; C -4.170 0.676 1.893; C -3.977 -0.716 1.261; C -3.595 -1.732 2.353; C -5.284 -1.155 0.590; C -2.791 -0.618 0.286; O -1.704 -0.254 0.837; C -2.935 -0.912 -1.081; C -1.879 -0.837 -2.005; C -2.085 -1.171 -3.493; C -1.699 0.080 -4.304; C -3.524 -1.575 -3.834; C -1.131 -2.329 -3.842; O -0.688 -0.499 -1.717; H -3.249 1.005 2.395; H -4.984 0.642 2.634; H -4.433 1.423 1.127; H -4.401 -1.801 3.101; H -3.442 -2.735 1.921; H -2.668 -1.428 2.860; H -5.602 -0.446 -0.189; H -5.194 -2.155 0.137; H -6.083 -1.202 1.346; H -3.912 -1.213 -1.441; H -2.362 0.927 -4.062; H -1.789 -0.128 -5.382; H -0.663 0.379 -4.088; H -3.594 -1.798 -4.911; H -4.239 -0.768 -3.613; H -3.836 -2.477 -3.286; H -0.090 -2.055 -3.621; H -1.213 -2.573 -4.913; H -1.382 -3.233 -3.265; C 3.592 1.750 -2.345; C 3.975 0.724 -1.263; C 4.164 -0.662 -1.907; C 5.283 1.156 -0.591; C 2.790 0.620 -0.287; O 1.703 0.258 -0.838; C 2.936 0.909 1.081; C 1.880 0.832 2.006; C 2.087 1.161 3.495; C 3.527 1.562 3.837; C 1.699 -0.091 4.303; C 1.136 2.320 3.847; O 0.689 0.495 1.718; H 3.441 2.749 -1.904; H 4.397 1.825 -3.094; H 2.664 1.452 -2.853; H 3.242 -0.986 -2.410; H 4.978 -0.623 -2.649; H 4.429 -1.416 -1.148; H 5.602 0.440 0.183; H 6.082 1.207 -1.347; H 5.197 2.152 -0.130; H 3.913 1.208 1.441; H 3.598 1.781 4.914; H 4.240 0.754 3.613; H 3.841 2.465 3.291; H 2.361 -0.938 4.059; H 0.663 -0.388 4.086; H 1.790 0.114 5.381; H 1.218 2.561 4.919; H 1.389 3.225 3.272; H 0.094 2.048 3.625", "run_times": ["ωB97X-D3(BJ) relaxations of a neutral species, with its vibrations, and its single points in four functionals and with spin–orbit coupling, and its ions at that structure, its Hartree–Fock orbitals and its dipole in small fields, in PySCF (65 atoms): 27,573 s on 60 vCPUs (AMD EPYC).", "ωB97X-D3(BJ) single points of a neutral and its cation, with the neutral's Hartree–Fock orbitals, in PySCF (65 atoms): 1,084 s on 60 vCPUs (Intel Xeon)."]}